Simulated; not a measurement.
{"formula": "W2TeSe3", "space_group": "P3m1", "property": "Bader charges", "method": {"name": "r²SCAN+rVV10, with Bader's analysis of the density", "program": "our DFT code", "known_error": "In our tests on over 100 crystals, our DFT code's and VASP's mean charges of an element differed by 0.01 e in the median, and by about 0.3 e at most, in perchlorates, where our DFT code's match a calculation with all the electrons."}, "notes": ["Sites are numbered by element in the order of the structure's list, and are given only where an element's atoms differ by 0.05 e or more.", "A Bader charge is not an oxidation state: in a salt it's usually smaller, and in an alloy it also counts how the atoms share the space.", "Our own script averages the atoms' charges, and gives any maximum of the density on a bond between two like atoms of a non-metal or metalloid to those atoms.", "The values leave out spin–orbit coupling.", "The remaining notes are on the crystal's structure and ground state.", "Without spin–orbit coupling, a narrow gap in r²SCAN+rVV10 of a compound of Sb, Te, Hg or Tl can be too wide as well as too narrow."], "caution": "The crystal's structure or ground state is in some doubt; see the notes after the results.", "values": {"mean_charges_e": {"W": 1.06, "Te": -0.32, "Se": -0.6}, "charges_of_unlike_sites_e": {"W1": 1.19, "W2": 0.93}, "mean_basin_volumes_Å3": {"W": 14.9, "Te": 27.8, "Se": 24.5}}, "structure": {"cell": {"a": 3.356, "c": 13.418}, "sites": [["W", "1a", 0, 0, 0], ["W", "1b", "1/3", "2/3", 0.4844], ["Te", "1a", 0, 0, 0.6248], ["Se", "1a", 0, 0, 0.3627], ["Se", "1b", "1/3", "2/3", 0.1227], ["Se", "1b", "1/3", "2/3", 0.8774]], "relaxed_in": "r²SCAN+rVV10", "starting_structure": "a calculated one from the Alexandria database"}, "ground_state": {"method": "r²SCAN+rVV10", "program": "our DFT code", "energy_above_hull_meV_per_atom": 32, "magnetic_order": "none"}, "notes_on_the_results": {"notes": ["The remaining notes are on the crystal's structure and ground state.", "Learned potentials relaxed some other structures of this formula and put them higher, and DFT didn't calculate them, so one may still be lower."]}, "run_times": {"this_property": ["Our DFT code, r²SCAN+rVV10 single point with Bader charges (6 atoms, 363 k-points): 24 s on 4 vCPUs (AMD EPYC)."]}}